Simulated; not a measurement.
{"formula": "NbReSi", "space_group": "P-62m", "property": "plasma frequency and Fermi velocity", "method": {"name": "r²SCAN", "program": "The DFT code and BoltzTraP2 26.3.1", "known_error": "In our tests on 28 metals, its plasma frequencies missed the measured ones by 13% in the median and were mostly too high, most of all in the magnets Fe and FeSn, at 1.7 and 2.6 times the measured."}, "notes": ["BoltzTraP2 interpolated the bands from 360 irreducible k-points. The sums over the Fermi surface are at 300 K, without spin–orbit coupling. The plasma frequency is Drude's, unscreened. All electrons are taken to have one mean free path λ, which isn't calculated. Correlations that make electrons heavier are left out.", "The remaining notes are on the crystal's structure and ground state.", "A real form can lie above another if it is made at high pressure or temperature. DFT can also misrank two forms, as r²SCAN puts rutile above anatase, and hcp Co above bcc."], "caution": "The crystal's structure or ground state is in some doubt; see the notes after the results.", "structure": {"cell": {"a": 6.826, "c": 3.312}, "sites": [["Nb", "3f", 0.4024, 0, 0], ["Re", "3g", 0.7426, 0, 0.5], ["Si", "1a", 0, 0, 0], ["Si", "2d", "1/3", "2/3", 0.5]], "relaxed_in": "r²SCAN", "starting_structure": "a calculated one from the Materials Project"}, "values": {"plasma_frequency_eV": 2.8, "rms_fermi_velocity_1e5_m_per_s": 2.52, "resistivity_times_mean_free_path_1e-16_ohm_m2": 18.5, "lowest_plasma_frequency_eV": 2.13, "highest_plasma_frequency_eV": 3.79, "resistivity_times_mean_free_path_along_best_axis_1e-16_ohm_m2": 11.3, "resistivity_times_mean_free_path_along_worst_axis_1e-16_ohm_m2": 27.1}, "ground_state": {"method": "r²SCAN", "program": "dft", "energy_above_hull_meV_per_atom": 9, "magnetic_order": "none"}, "notes_on_the_results": {"notes": ["The plasma frequency is 2.13 eV in the ab plane and 3.79 along c, with a root mean square of 2.80. On their own k-mesh, these sums have 0.70 states per eV and atom at the Fermi level.", "The resistivity times λ is 27.1 × 10⁻¹⁶ Ω m² in the ab plane and 11.3 along c, with a harmonic mean of 18.5.", "The remaining notes are on the crystal's structure and ground state.", "The crystal lies 9 meV per atom above another structure of this formula, one from the Materials Project in space group Ima2."]}, "run_times": {"this_property": ["r²SCAN single point with band energies, 4 runs (9 atoms, 432 k-points): from 14 s (bands at 154 k-points) to 44 s (bands at 360 k-points) on 4 vCPUs, summing to 97 s.", "r²SCAN single point with band energies (9 atoms, 432 k-points, bands at 320 k-points): 3 s on one H100 GPU.", "BoltzTraP2, band interpolation and Boltzmann transport, 3 runs (9 atoms, 6 bands): from 4 s (64 irreducible k-points) to 5 s (360 irreducible k-points) on 4 vCPUs (Intel Xeon), summing to 14 s.", "Together these used 7.4 vCPU-minutes and 3 s of an H100."]}}